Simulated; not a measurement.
{"formula": "Mn2TiO6", "space_group": "P-31m", "property": "surface energy and band edges", "of": {"face": "(1 0 -1 1)", "termination": "O, with O at 0.41 Å and Mn at 0.69 Å beneath it as cut"}, "method": {"name": "r²SCAN+U (U = 1.7 eV on Mn and 1.4 eV on Ti) on a slab, with HSE06 for the band edges that are marked so", "program": "dft", "known_error": "Magnets with a gap are untested, and on ten faces of other crystals ionisation energies were on average 0.8 eV too low in r²SCAN and 0.4 eV off in HSE06, and up to 1.7 and 1.1 too low. No slab in those tests had a U."}, "notes": ["The slab was started in the crystal's magnetic order, and no other was tried at the face.", "The band edges are the crystal's own, and leave out the face's states in the gap.", "The moments are sizes, for each element's outermost atoms, however deep those lie. Each is within a sphere whose radius is about 0.4 of its atom's shortest bond, so a change in that bond at the face changes the value by that alone.", "The cut breaks 7.0 Mn–O (1.89 Å) and 7.0 Ti–O (1.98 Å) bonds per nm², for the two new faces together.", "With a U, the d or f electrons at a face may have several states, and no other was sought.", "The slab is bare and stoichiometric. A learned potential (PET-OMat) chose its cut and starting positions, from which r²SCAN+U relaxed it, with its middle held. A reconstruction may have been missed.", "The remaining notes are on the crystal's structure and ground state.", "In our tests on oxides, the gap in r²SCAN with a U missed measured ones by 0.5 eV on average, and was about as often too wide as too narrow.", "r²SCAN+U can choose the wrong magnetic order, or give one to a crystal that really has none."], "structure": {"cell": {"a": 4.78, "c": 4.326}, "sites": [["Mn", "2c", "1/3", "2/3", 0], ["Ti", "1b", 0, 0, 0.5], ["O", "6k", 0.3402, 0, 0.2388]], "relaxed_in": "r²SCAN+U (U = 1.7 eV on Mn and 1.4 eV on Ti)", "starting_structure": "a calculated one from the Open Quantum Materials Database", "slab": {"atoms": 108, "thickness_A": 17.9, "surface_cell": {"a": 4.78, "b": 11.97, "gamma": 90.0}}}, "values": {"surface_energy_J_per_m2": 1.19, "ionisation_energy_eV": 7.52, "electron_affinity_eV": 5.65, "ionisation_energy_hse06_eV": 8.36, "electron_affinity_hse06_eV": 5.44, "gap_at_face_eV": 1.5, "filled_surface_states_above_valence_top_eV": 0.25, "empty_surface_states_below_conduction_bottom_eV": 0.12, "tensile_surface_stress_averaged_over_directions_N_per_m": 1.0, "outer_atoms_move_out_from_slab_middle_A": {"O": -0.03}, "moment_within_spheres_of_topmost_atoms_μB": {"Mn": 2.46}, "their_moment_within_spheres_in_the_crystal_μB": {"Mn": 2.53}}, "ground_state": {"method": "r²SCAN+U", "program": "dft", "energy_above_hull_meV_per_atom": 27, "magnetic_order": "antiferromagnetic"}, "run_times": {"this_property": ["The learned potential PET-OMat, first guess at the structure, which DFT may not use (18 atoms): 13 s on 4 vCPUs (AMD EPYC).", "The learned potential PET-OMat, screening and relaxations of candidate slabs, 4 runs: from 64 s (at most 96 atoms, 1 face) to 6.6 min (at most 96 atoms, 7 faces) on 16 vCPUs, summing to 13 min.", "r²SCAN+U relaxation in a fixed cell, 6 runs (8 k-points, spin-polarised, cell with vacuum): from 54 s (54 atoms, 8 steps) to 2.4 min (108 atoms, 6 steps) on 16 vCPUs (AMD EPYC), summing to 9.5 min.", "r²SCAN+U single point, 10 runs (spin-polarised): from 19 s (36 atoms, 45 k-points) to 2.1 min (108 atoms, 15 k-points, cell with vacuum) on 16 vCPUs (AMD EPYC), summing to 8.5 min.", "r²SCAN+U single point, 2 runs (18 atoms, 90 k-points, spin-polarised): 31 to 35 s each on 4 vCPUs (AMD EPYC).", "r²SCAN+U single point with band energies, 3 runs (spin-polarised, cell with vacuum): from 2.8 min (108 atoms, 10 k-points, bands at 22 k-points) to 4.8 min (108 atoms, 15 k-points, bands at 29 k-points) on 16 vCPUs (AMD EPYC), summing to 11 min.", "r²SCAN+U single point with band energies (18 atoms, 48 k-points, bands at 1 k-point, spin-polarised): 11 s on 4 vCPUs (AMD EPYC).", "HSE06 single point with band energies (18 atoms, 48 k-points, bands at 1 k-point, spin-polarised): 24 s on 16 vCPUs (AMD EPYC).", "HSE06 single point, 3 runs (6 k-points, spin-polarised, cell with vacuum): from 3.3 min to 5.3 min (both of those: 72 atoms) on 16 vCPUs (AMD EPYC), summing to 12 min.", "Together these used 15 vCPU-hours.", "These runs were for 3 cuts of its faces together."]}}